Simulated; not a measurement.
{"formula": "Sr2CePaO6", "space_group": "P2_1/c", "property": "orbital make-up of the electronic states", "method": {"name": "r²SCAN, with Löwdin's projections of the states", "program": "our DFT code", "known_error": "In our tests on 61 crystals, our DFT code and VASP agreed within 0.05 eV on a centre and 1 point on a share nine times in ten, but another choice of orbitals often changes a share by 10 to 60% of itself, and typically moves a centre by 0.1 eV, or by 0.3 for an early metal's d and 0.7 for a metal's p."}, "notes": ["Our DFT code projects the states on free atoms' orbitals, made orthogonal by Löwdin's method, and our own script averages over energy, so counts and shares are approximate.", "A shell's centre is the mean energy of the middle 80% of its filled states, over all its element's atoms, and its marks are the means around their 10% and 90% points. Its count includes its share of the bonds, so a formally empty shell has one too.", "What a shell has below the lowest energy that is counted, as in the 2s bands of N, O and F, is left out, so its count can be short.", "Energies are from the valence-band top, and states are counted down to −12 eV. A shell may have gaps between its marks, so its centre is a mean and needn't be a level. Weight in a distant band can pull a mark far out, and the centre too.", "In reality the 5f states of Pa are much changed by spin–orbit coupling and by correlation, which are left out, so their figures are only a rough guide.", "The shares of the highest filled and the lowest empty state are means over any states that are degenerate with them. Those within 0.3 eV can differ, since a flatter band nearby can outweigh that state.", "The rest of the states lies in shells that aren't named, such as most elements' outer s, or in no orbital, as between the atoms. Most metals' empty p shells aren't projected on, so their neighbours' counts and shares take in part of that weight.", "The empty d shell of Sr is projected on for the shares, and not for the counts.", "The d shells of Sr, Ce and Pa are wide enough to take in part of the neighbours' states, so their weight in the filled states can be too high.", "These states are calculated without spin–orbit coupling, which would split Ce 4f.", "The remaining notes are on the crystal's structure and ground state.", "Few compounds of Pa have been made, so a missing competing phase is likelier than usual.", "r²SCAN leaves the 4f electron of trivalent Ce at the Fermi level, which can make an insulator a metal. A partly filled 4f shell has several states in r²SCAN, and a calculation can end in one that is up to 0.1 eV per atom above the lowest.", "Beside the open 4f shell of trivalent Ce, Eu or Yb, the gap in r²SCAN usually opens at the 4f levels, and was 4 to 8 times too narrow in our tests on five oxides.", "r²SCAN can choose the wrong magnetic order, or give one to a crystal that really has none."], "caution": "The crystal's structure or ground state is in some doubt; see the notes after the results.", "values": {"filled_shells": {"Ce 5d": {"electrons_per_atom": 1.2, "centre_eV": -5.57, "lower_mark_eV": -6.5, "upper_mark_eV": -4.3}, "Ce 4f": {"electrons_per_atom": 1.3, "centre_eV": -0.62, "lower_mark_eV": -4.6, "upper_mark_eV": 0.0}, "Pa 6d": {"electrons_per_atom": 1.7, "centre_eV": -6.03, "lower_mark_eV": -6.5, "upper_mark_eV": -5.3}, "Pa 5f": {"electrons_per_atom": 1.5, "centre_eV": -4.8, "lower_mark_eV": -5.6, "upper_mark_eV": -3.8}, "O 2p": {"electrons_per_atom": 4.9, "centre_eV": -4.99, "lower_mark_eV": -6.2, "upper_mark_eV": -3.9}}, "shares_within_0.3_eV_of_the_valence_band_top_percent": {"Ce 4f": 98, "Sr 4d": 1, "Pa 5f": 1}, "shares_within_0.3_eV_of_the_conduction_band_bottom_percent": {"Pa 5f": 96, "Sr 4d": 2, "Ce 4f": 1, "Ce 5d": 1}, "shares_of_the_highest_filled_state_percent": {"Ce 4f": 99, "Pa 5f": 1}, "shares_of_the_lowest_empty_state_percent": {"Pa 5f": 94, "Sr 4d": 4, "Ce 5d": 1, "O 2p": 1, "the rest": 1}, "other_spins_edge_below_the_valence_band_top_eV": 3.53, "other_spins_edge_above_the_conduction_band_bottom_eV": 0.01, "top_and_bottom_have_opposite_spins": false}, "structure": {"cell": {"a": 6.049, "b": 6.233, "c": 10.566, "beta": 124.81}, "sites": [["Sr", "4e", 0.2334, 0.048, 0.7474], ["Ce", "2a", 0, 0, 0], ["Pa", "2d", 0.5, 0, 0.5], ["O", "4e", 0.1526, 0.1881, 0.4436], ["O", "4e", 0.2456, 0.7126, 0.4326], ["O", "4e", 0.3772, 0.0529, 0.2625]], "relaxed_in": "r²SCAN", "starting_structure": "a calculated one from the Alexandria database"}, "ground_state": {"method": "r²SCAN", "program": "our DFT code", "energy_above_hull_meV_per_atom": 0, "magnetic_order": "ferromagnetic", "kind_of_order_is_decided_in_this_method": false}, "notes_on_the_results": {"notes": ["The remaining notes are on the crystal's structure and ground state.", "The magnetic order is undecided, since the lowest states are too close to rank with confidence."]}, "run_times": {"this_property": ["Our DFT code, r²SCAN single point with density of states, 2 runs (20 atoms, 100 k-points, 567-point k-mesh for the density of states, spin-polarised): 2.0 to 3.0 min each on 16 vCPUs (Intel Xeon).", "Of these, the runs added for the analysis of the shells (methods run: r²SCAN) used 32 vCPU-minutes.", "Of these, the runs added for the analysis of the band edges (methods run: r²SCAN) used 49 vCPU-minutes.", "A calculation may also rest on runs that weren't added for it."]}}